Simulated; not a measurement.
{"formula": "MgO", "space_group": "Fm-3m", "property": "an insulator's quasiparticle gap, as photoemission measures it", "method": {"name": "G₀W₀, starting from the crystal as relaxed in r²SCAN", "program": "dft", "settings": {"start": "r²SCAN"}, "as_run": ["G₀W₀ from r²SCAN, by the DFT code, on the structure that r²SCAN relaxed in the DFT code, with the screening's full dependence on frequency and without spin–orbit coupling or phonons."], "by_quantity": ["band gap, least direct gap: G₀W₀ from r²SCAN"], "in_general": "One step of many-body perturbation theory corrects a starting functional's band edges for screened exchange and correlation. Excitons, phonons and spin–orbit coupling, which usually lower absorption edges, are left out. Started from r²SCAN it averaged 0.1 eV above 24 simple solids' measured gaps, and started from HSE06 0.3, scattering by 0.2. From r²SCAN, shallow filled d levels left gaps too narrow, by 1.4 eV in CuCl and 0.5 in ZnO, probably partly because our basis is incomplete. The DFT code calculates the quasiparticle levels. Our own scripts extrapolate them in plane waves and k-points, interpolate the corrections onto the crystal's denser bands, and for heavy atoms may estimate spin–orbit coupling from its effect in r²SCAN.", "caveats": ["Leaving out phonons usually makes such a gap too wide, but G₀W₀ itself can fall short here, and the two errors then partly cancel: against measured gaps with the phonons' narrowing removed, G₀W₀ from r²SCAN was 0.3 eV too narrow in MgO and 0.9 in LiF."]}, "notes": ["G₀W₀ from r²SCAN, by the DFT code, on the structure that r²SCAN relaxed in the DFT code, with the screening's full dependence on frequency and without spin–orbit coupling or phonons.", "Leaving out phonons usually makes such a gap too wide, but G₀W₀ itself can fall short here, and the two errors then partly cancel: against measured gaps with the phonons' narrowing removed, G₀W₀ from r²SCAN was 0.3 eV too narrow in MgO and 0.9 in LiF."], "structure": {"cell": {"a": 4.204}, "sites": [["Mg", "4a", 0, 0, 0], ["O", "4b", 0.5, 0.5, 0.5]], "relaxed_in": "r²SCAN", "starting_structure": "a measured one from the Crystallography Open Database"}, "values": {"band_gap_by_G₀W₀_from_r²SCAN_in_eV": 8.12, "least_direct_gap_by_G₀W₀_from_r²SCAN_in_eV": 8.12, "excess_of_the_least_direct_gap_over_the_band_gap_by_G₀W₀_from_r²SCAN_in_eV": 0}, "notes_on_the_results": {"notes": ["Band gap by G₀W₀: 8.12 eV, direct, at Γ.", "In r²SCAN, G₀W₀'s two edge states lie 5.68 eV apart. With bare exact exchange in place of r²SCAN's exchange and correlation they would lie 15.2 eV apart, so screening takes back 7.1 eV. The quasiparticles' weights Z are 0.81 at the top and 0.86 at the bottom.", "Convergence: 343 k-points, with the screening and the empty bands cut off at 100 eV, give an unconverged 7.54 eV. Extrapolating the mesh, from 125 and 343 points, changes that by −0.01 eV. Extrapolating the basis, by runs with harder PAW files and cutoffs of up to 600 eV on a coarser mesh, changes it by +0.59 eV. The numerical error is about ±0.06 eV, mostly from the basis."], "on_the_method": {"caveats": ["The numerical error is about ±0.06 eV, mostly from the basis."], "uncertainty_of_the_calculation": {"band gap": "0.06 eV"}}}, "run_times": {"this_calculation": ["G₀W₀@r²SCAN quasiparticle energies with their ground state, 6 runs (2 atoms): from 3 s (5×5×5 k-mesh, 50 bands, 100 eV screening cutoff) to 25 s (3×3×3 k-mesh, 628 bands, 600 eV screening cutoff) on 4 vCPUs (Intel Xeon), summing to 53 s.", "r²SCAN single point with band energies (2 atoms, 8×8×8 k-mesh, bands at 31 k-points): 1 s on 4 vCPUs (Intel Xeon).", "Together these used 3.6 vCPU-minutes."]}}